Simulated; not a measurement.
{"formula": "Zr2At3Br3", "space_group": "P-62m", "property": "electric field gradients and quadrupole couplings", "method": {"name": "r²SCAN+rVV10", "program": "dft", "known_error": "In our tests on 74 crystals, 83 quadrupole couplings of various elements lay typically 10% from the measured ones, and within 25% four times in five, though small ones can be far off."}, "notes": ["The gradients are for atoms at rest. Vzz is the tensor's principal value of largest size. A coupling is the size of eQVzz/h, for the isotope's tabulated quadrupole moment Q (Stone, IAEA, INDC(NDS)-0833, 2021).", "Spin–orbit coupling is left out, which can move the gradients at and beside At. In our tests it moved some heavy elements' by next to nothing, and Bi's in Bi₂Se₃ by over half.", "We haven't compared a gradient at At with measurement, so the known error doesn't cover it.", "The remaining notes are on the crystal's structure and ground state.", "Nearly all the compounds of At from which the hull is built are copies of like elements' compounds, so a missing competing phase is likelier than usual.", "Spin–orbit coupling, left out unless a result names it, is strong in At. In our r²SCAN tests it raised four astatides' formation energies by 0.2 eV per At atom, lowered KAtF₄'s by as much, and narrowed the astatides' gaps by up to 0.9 eV."], "caution": "Some of these results are doubtful; see the notes after them.", "values": {"sites": {"Zr": {"Vzz_1e21_V_per_m2": -11.8, "asymmetry": 0.0, "isotope": "91Zr", "quadrupole_coupling_size_MHz": 50.3, "highest_NQR_line_MHz": 15.1}, "At": {"Vzz_1e21_V_per_m2": 39.7, "asymmetry": 0.94}, "Br": {"Vzz_1e21_V_per_m2": -9.52, "asymmetry": 0.75, "Vzz_axis": "at right angles to c", "isotope": "79Br", "quadrupole_coupling_size_MHz": 71.1, "highest_NQR_line_MHz": 38.7}}}, "structure": {"cell": {"a": 7.294, "c": 6.465}, "sites": [["Zr", "2e", 0, 0, 0.2683], ["At", "3f", 0.339, 0, 0], ["Br", "3g", 0.6939, 0, 0.5]], "relaxed_in": "r²SCAN+rVV10", "starting_structure": "a guess, made by putting other elements into another crystal's structure, with its cell estimated from like compounds, by learned potentials and a fit to DFT's volumes"}, "ground_state": {"method": "r²SCAN+rVV10", "program": "dft", "energy_above_hull_meV_per_atom": 15, "magnetic_order": "none"}, "notes_on_the_results": {"notes": ["By Löwdin's projections, Br's p orbital along the axis of Vzz holds 1.84 electrons, and the two across it 1.74 each on average. These counts move charge from anions to cations, so they compare only between sites with like neighbours, and to about 0.03 electron. In our tests an imbalance of under 0.2 electron followed the gradient poorly.", "Where the asymmetry is near 1, Vzz's sign and axis say little.", "The remaining notes are on the crystal's structure and ground state.", "In r²SCAN+rVV10, a gap as narrow as this crystal's is often half the real one, or less."]}, "run_times": {"this_property": ["r²SCAN+rVV10 single point with electric field gradients (8 atoms, 392 k-points): 36 s on 4 vCPUs (Intel Xeon).", "r²SCAN+rVV10 single point (8 atoms, 392 k-points): 49 s on 4 vCPUs (Intel Xeon).", "Together these used 5.7 vCPU-minutes."]}}